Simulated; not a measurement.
{"formula": "SrYCuSe3", "space_group": "Cmcm", "property": "relaxed structure and formation energy", "method": {"name": "r²SCAN", "program": "dft", "known_error": "On compounds other than oxides and halides in our tests, it missed measured formation enthalpies by 0.06 eV per atom and volumes by 1.6% on average. Its competing phases and elements may have used one too. Put on one zero, their energies agreed within 0.13 meV per atom in nine of ten, but about one magnetic run in fifty ended in another state."}, "notes": ["A learned potential took the relaxation's first steps, and DFT finished it. No distortion of lower symmetry was looked for, except any that an order of spins or orbitals brings, so the crystal may be unstable against one.", "The hull is built from a list of measured and predicted phases of these elements, in the same method. Most of those were relaxed by a learned potential and then loosely by DFT, which in a few left the potential's cell as it was.", "In our tests the cohesive energies of 22 transition metals missed by 0.4 eV per atom on average, and a compound carries its elements' errors in proportion.", "A label such as Se1 counts that element's sites, in the structure's order.", "r²SCAN puts Cu's and Ag's filled d levels too high, so such a compound's gap is typically 0.6 to 1.1 eV too narrow, and can close."], "caution": "Some of these results are doubtful; see the notes after them.", "structure": {"cell": {"a": 4.088, "b": 13.546, "c": 10.622}, "sites": [["Sr", "4c", 0, 0.2487, 0.25], ["Y", "4a", 0, 0, 0], ["Cu", "4c", 0, 0.5284, 0.25], ["Se", "4c", 0, 0.9222, 0.25], ["Se", "8f", 0, 0.3616, 0.5677]], "relaxed_in": "r²SCAN", "before_relaxation": {"source": "a calculated one, made by putting other elements into a structure from the Materials Project or the Crystallography Open Database and relaxing it with the learned potential PET-OMat", "space_group": "Cmcm", "cell": {"a": 4.087, "b": 13.611, "c": 10.634}, "sites": [["Sr", "4c", 0, 0.2481, 0.25], ["Y", "4a", 0, 0, 0], ["Cu", "4c", 0, 0.5286, 0.25], ["Se", "4c", 0, 0.922, 0.25], ["Se", "8f", 0, 0.361, 0.5664]]}}, "values": {"formation_energy_eV_per_atom": -1.799, "energy_above_hull_meV_per_atom": 0, "cohesive_energy_eV_per_atom": 4.7, "band_gap_eV": 1.37, "gap_is_direct": false, "least_direct_gap_eV": 1.57, "density_g_per_cm3": 5.39, "volume_Å3_per_atom": 24.51, "magnetic_order": "none", "dimensions_of_bonding": 3, "is_polar": false, "nearest_neighbours_Å": {"Cu–Se": 2.44, "Y–Se": 2.86, "Sr–Se": 3.11}, "neighbours": {"Sr": "8 Se (2 at 3.11, 4 at 3.19 and 2 at 3.70 Å) and 2 Cu at 3.62 Å [1 more Se at 4.42 Å]", "Y": "6 Se at 2.86 Å [YSe₆ octahedron]", "Cu": "4 Se (2 at 2.44 and 2 at 2.50 Å) [CuSe₄ tetrahedron]", "Se1": "2 Cu at 2.50 Å (110° apart), 2 Y at 2.86 Å and 2 Sr at 3.11 Å", "Se2": "1 Cu at 2.44 Å, 2 Y at 2.86 Å and 3 Sr (2 at 3.19 and 1 at 3.70 Å)"}, "shortest_distances_of_other_pairs_Å": {"Y–Cu": 3.37}, "lowest_mixture_of_other_formulas": [{"formula": "SrY2Se4", "space_group": "Pnma", "share_of_atoms": 0.583, "formation_energy_eV_per_atom": -2.273, "structure_is_from": "the Materials Project"}, {"formula": "Cu3Se2", "space_group": "P-42_1m", "share_of_atoms": 0.208, "formation_energy_eV_per_atom": -0.191, "structure_is_from": "the Materials Project"}, {"formula": "SrSe", "space_group": "Fm-3m", "share_of_atoms": 0.167, "formation_energy_eV_per_atom": -2.376, "structure_is_from": "the Materials Project"}, {"formula": "Cu", "share_of_atoms": 0.042}], "energy_above_that_mixture_meV_per_atom": -38}, "notes_on_the_results": {"notes": ["In a separate calculation of its elastic constants at 0 K, a strain lowered the structure's energy, so it came out mechanically unstable. These values are for it undistorted.", "Through its 8 Se, Sr shares faces with 2 Sr, edges with 4 Sr, 6 Y and 3 Cu, and corners with 4 Y and 4 Cu. Through its 6 Se, Y shares edges with 6 Sr, 2 Y and 4 Cu, and corners with 4 Sr and 2 Y (Y–Se–Y 137°). Through its 4 Se, Cu shares edges with 3 Sr and 4 Y, and corners with 4 Sr and 2 Cu (Cu–Se–Cu 110°).", "The formation energy is relative to fcc Sr (ferromagnetic in r²SCAN, unlike the real metal; the moments lower that metal by about 8 meV per Sr atom), hcp Y (ferromagnetic in r²SCAN, unlike the real metal; the moments lower that metal by about 40 meV per Y atom), fcc Cu and trigonal Se.", "Another structure of this formula, one built by analogy with a form of SrGdCuSe₃, in space group Pnma, lies 1 meV per atom below the crystal, which counts as a tie, and has nearly the same volume.", "The relaxed crystal is itself among the listed phases, one built by analogy with a form of SrLuCuSe₃.", "No moments survive from a start with parallel spins.", "The band gap is indirect, from Γ to the zone-boundary point k = (0, 1, 0). The least direct gap lies at the zone-boundary point k = (0, 1, 0). Here k is in the reciprocal axes of the conventional cell."]}, "run_times": {"relaxation_and_ground_state": ["The learned potential PET-MAD, first guess at the structure, which DFT may not use (12 atoms): 10 s on 4 vCPUs (Intel Xeon).", "r²SCAN single point, 2 runs (12 atoms): 16 s (48 k-points, spin-polarised) and 34 s (144 k-points) on 4 vCPUs (AMD EPYC).", "r²SCAN relaxation (12 atoms, 48 k-points, 4 steps): 15 s on 4 vCPUs (AMD EPYC).", "r²SCAN single point with band energies, 2 runs (12 atoms, 48 k-points): 21 s (bands at 8 k-points) and 38 s (bands at 52 k-points) on 4 vCPUs (AMD EPYC).", "Together these used 8.9 vCPU-minutes."]}}